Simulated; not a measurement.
{"formula": "CoSn3", "space_group": "Cmce", "property": "core-level shift in X-ray photoemission", "of": {"line": "Sn 3d", "reference": "white tin, in space group 141"}, "method": {"name": "r²SCAN without spin–orbit coupling, with a core electron lifted to the Fermi level on one atom in a supercell of 64 atoms, and the valence electrons relaxed (ΔSCF). Our own script subtracts the reference crystal's result", "program": "VASP 6.6.1", "known_error": "Our only tests on magnets were ten lines of Fe, Co, Ni, NiO, Co₃Sn₂S₂, CuBi₂O₄ and VN (to which r²SCAN gives moments), of which divalent Cu's lay 1.5 eV below the measured one, and the others from 0.7 below to 0.4 above, while in ionic oxides without moments most lines were about 1 eV too high."}, "notes": ["The sites of Sn are numbered as the structure lists them, and a value without a site is the mean over its atoms.", "A positive shift is a higher binding energy than the reference's. The initial-state part is from the level's depth in the ground state, and the screening part is positive where the hole is screened less well than in the reference. Satellites, vibrations and surfaces are left out.", "The level's depth is from the crystal's own cell, and the screening part from two runs of the supercell with the same settings, with the hole and without. There the hole's atom is a species of its own, and the others may have softer PAW files.", "The reference was calculated at its measured structure.", "The remaining notes are on the crystal's structure and ground state.", "r²SCAN puts the magnetic metals Cr, Fe and Co too low in energy beside many of their compounds, so one that has been made can seem unstable, most of all where that element is among its competing phases. r²SCAN puts grey tin, the reference for Sn, about 0.1 eV per atom too far below white tin, the metal (against the real difference in Mehl et al., arXiv:2010.07168). So a metal's formation energy can be about 0.1 eV too high for each Sn atom, as our fit to measured intermetallics also finds, with a wide scatter. That changes its energy above the hull only where elemental Sn is a competing phase.", "r²SCAN can give a metal moments that are too large, or that the real one lacks, and can choose the wrong order."], "structure": {"cell": {"a": 17.213, "b": 6.259, "c": 6.277}, "sites": [["Co", "8d", 0.0789, 0, 0], ["Sn", "8f", 0, 0.162, 0.3386], ["Sn", "16g", 0.1652, 0.2036, 0.7046]], "relaxed_in": "r²SCAN", "starting_structure": "a calculated one from the Materials Project"}, "values": {"binding_energy_from_the_fermi_level_eV": 485.05, "binding_energy_shift_eV": 0.15, "initial_state_part_eV": -0.01, "screening_part_eV": 0.16, "binding_energy_from_the_fermi_level_by_site_eV": {"Sn1": 485.04, "Sn2": 485.05}, "binding_energy_shift_by_site_eV": {"Sn1": 0.14, "Sn2": 0.15}, "initial_state_part_by_site_eV": {"Sn1": -0.07, "Sn2": 0.02}, "screening_part_by_site_eV": {"Sn1": 0.2, "Sn2": 0.14}, "counted_from": "the Fermi level", "reference_counted_from": "the Fermi level"}, "ground_state": {"method": "r²SCAN", "program": "our DFT code", "energy_above_hull_meV_per_atom": 92, "magnetic_order": "antiferromagnetic"}, "notes_on_the_results": {"notes": ["The spins were started in the crystal's antiferromagnetic order. The reference, white tin, is calculated with no moments allowed, so any shift includes what the moments themselves do."]}, "run_times": {"this_property": ["VASP, r²SCAN ground state with its core levels, 2 runs: 51 s (2 atoms, 4,320 k-points) and 2.7 h (32 atoms, 128 k-points, spin-polarised) on 16 vCPUs (AMD EPYC).", "VASP, r²SCAN ΔSCF core-level binding energy from a ground state and a core-hole run, 3 runs: from 2.8 min (32 atoms, 3×3×3 k-mesh) to 52 min (64 atoms, 16 k-points, spin-polarised) on 16 vCPUs (AMD EPYC), summing to 1.7 h.", "Together these used 70 vCPU-hours.", "Its runs, timed or not, include those on its reference."]}}